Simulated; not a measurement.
{"formula": "LiSrBS3", "space_group": "Pnma", "property": "elastic stiffness", "method": {"name": "r²SCAN, from the stresses under strains of about 1% with the atoms relaxed, at 0 K", "program": "dft", "known_error": "In our tests of r²SCAN on semiconductors and insulators without moments, the bulk modulus was typically 6% from the measured one (167 crystals), and the shear modulus 4%, mostly too high (57)."}, "notes": ["The constants are the independent ones, in Voigt's notation, with x along a and y in the plane of a and b.", "The first three moduli are a polycrystal's, as Hill's means of Reuss's and Voigt's bounds, and they give the sound speeds and the Debye temperature. The hydrostatic bulk modulus is a single crystal's, in the limit of zero pressure. The minimum conductivity is Cahill's estimate of what vibrations alone would carry in the same solid fully disordered, at high temperature, and isn't the crystal's.", "An elastically stable crystal can still have unstable vibrations.", "The remaining notes are on the crystal's structure and ground state.", "The gap in r²SCAN is typically 20 to 30% too narrow, by our tests."], "structure": {"cell": {"a": 7.554, "b": 9.118, "c": 7.071}, "sites": [["Li", "4a", 0, 0, 0], ["Sr", "4c", 0.1422, 0.25, 0.4725], ["B", "4c", 0.2135, 0.25, 0.0385], ["S", "4c", 0.023, 0.25, 0.878], ["S", "8d", 0.1969, 0.5793, 0.6321]], "relaxed_in": "r²SCAN", "starting_structure": "a measured one from the Crystallography Open Database"}, "values": {"bulk_modulus_GPa": 38.1, "shear_modulus_GPa": 21.4, "young_modulus_GPa": 54.0, "poisson_ratio": 0.26, "elastically_stable": true, "elastic_constants_GPa": {"C11": 77.4, "C12": 20.6, "C13": 26.1, "C22": 72.5, "C23": 17.8, "C33": 65.1, "C44": 17.1, "C55": 15.6, "C66": 27.0}, "density_g_per_cm3": 2.75, "hydrostatic_bulk_modulus_GPa": 37.9, "bulk_modulus_bounds_GPa": [37.9, 38.2], "shear_modulus_bounds_GPa": [20.8, 22.0], "universal_anisotropy_index": 0.29, "bulk_over_shear_modulus": 1.78, "young_moduli_along_x_y_z_GPa": [64.3, 64.9, 54.5], "linear_compressibilities_along_x_y_z_per_TPa": [7.07, 9.34, 9.97], "longitudinal_sound_speed_km_per_s": 4.92, "transverse_sound_speed_km_per_s": 2.79, "mean_sound_speed_km_per_s": 3.1, "debye_temperature_K": 339, "minimum_lattice_thermal_conductivity_W_per_m_K": 0.79}, "ground_state": {"method": "r²SCAN", "program": "dft", "energy_above_hull_meV_per_atom": 0, "magnetic_order": "none"}, "run_times": {"this_property": ["r²SCAN relaxation in a fixed cell for the elastic constants, 7 runs (24 atoms, 54 k-points): from 12 s (3 steps) to 35 s (5 steps) on 16 vCPUs (AMD EPYC), summing to 2.8 min."]}}